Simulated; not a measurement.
{"formula": "Pd5Zn2As", "space_group": "Pbam", "property": "Bader charges", "method": {"name": "r²SCAN, with Bader's analysis of the density", "program": "our DFT code", "known_error": "In our tests on over 100 crystals, our DFT code's and VASP's mean charges of an element differed by 0.01 e in the median, and by about 0.3 e at most, in perchlorates, where our DFT code's match a calculation with all the electrons."}, "notes": ["A Bader charge is not an oxidation state: in a salt it's usually smaller, and in an alloy it also counts how the atoms share the space.", "Our own script averages the atoms' charges, and gives any maximum of the density on a bond between two like atoms of a non-metal or metalloid to those atoms.", "Electrons between the atoms, as in an electride, count as an atom's unless the density has a maximum there."], "structure": {"cell": {"a": 5.535, "b": 10.447, "c": 4.048}, "sites": [["Pd", "2a", 0, 0, 0], ["Pd", "4g", 0.1034, 0.2694, 0], ["Pd", "4h", 0.1834, 0.6014, 0.5], ["Zn", "4h", 0.1366, 0.8503, 0.5], ["As", "2c", 0, 0.5, 0]], "relaxed_in": "r²SCAN", "starting_structure": "a calculated one from the Alexandria database"}, "values": {"mean_charges_e": {"Pd": -0.24, "Zn": 0.54, "As": 0.13}, "mean_basin_volumes_Å3": {"Pd": 16.0, "Zn": 11.3, "As": 14.3}}, "ground_state": {"method": "r²SCAN", "program": "our DFT code", "energy_above_hull_meV_per_atom": 0, "magnetic_order": "none"}, "run_times": {"this_property": ["Our DFT code, r²SCAN single point with Bader charges (16 atoms, 378 k-points): 37 s on 16 vCPUs (Intel Xeon)."]}}